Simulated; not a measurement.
{"formula": "NiPd2Zn3", "space_group": "P4/mmm", "property": "optical response and colour of a metal", "method": {"name": "r²SCAN", "program": "dft", "known_error": "In our tests on 21 metals, its reflectance near 633 nm missed the measured one by 4 percentage points in the median, but by 19 to 28 in copper, TiN and AuAl₂, and in an earlier test by 38 in VN."}, "notes": ["The spectrum is that of independent particles, without local fields or spin–orbit coupling. The free electrons' damping isn't calculated, but taken as 0.1 eV. The transitions between bands are smeared by 0.1 eV, and their lifetimes, which would smooth peaks and dips, are left out.", "A reflectance is a flat surface's at normal incidence, and the colour is that of its mirror reflection in daylight. They and ε are means over polarisations. The film is free-standing and has that mean ε, and the sunlight is AM1.5G. The sphere is far smaller than the wavelength, and a value for a range is a mean over photon energy.", "The lowest plasmon is taken as the first energy at which ε₁ rises through zero with an ε₂ under 2, or under 5 if that zero is sharp. The strongest peak of energy loss can lie far higher. Over 8 eV ε₁ often grazes zero, so the plasmon can be many eV wide, and another zero could have counted. Its energy hasn't been tested against measurement."], "structure": {"cell": {"a": 2.847, "c": 9.735}, "sites": [["Ni", "1a", 0, 0, 0], ["Pd", "2g", 0, 0, 0.325], ["Zn", "1d", 0.5, 0.5, 0.5], ["Zn", "2h", 0.5, 0.5, 0.1504]], "relaxed_in": "r²SCAN", "starting_structure": "a calculated one from the Alexandria database"}, "values": {"unscreened_plasma_energy_of_free_electrons_eV": 6.6, "least_unscreened_plasma_energy_over_polarisations_eV": 5.95, "polarisation_of_plasmon_and_onset": "along c", "lowest_plasmon_eV": 11.8, "interband_onset_eV": null, "reflectance_percent": {"450 nm": 51, "550 nm": 53, "633 nm": 60, "650 nm": 62}, "permittivity_at_633_nm": {"ε1": -6.7, "ε2": 12}, "interband_ε2": {"0.5 eV": 35, "0.75 eV": 22, "1 eV": 16, "1.25 eV": 15, "1.5 eV": 15, "2 eV": 11, "3 eV": 7.9, "5 eV": 7.0}, "plasmonic_quality_−ε1/ε2_at_633_nm": 0.56, "colour_CIELAB": {"L*": 79, "a*": 3, "b*": 3, "C*": 5}, "sunlight_absorbed_by_an_opaque_piece_percent": 34, "daylight_through_a_10_nm_film_percent": 35, "width_of_hyperbolic_range_eV": 0.0, "absorption_of_a_small_sphere_in_water_um2_per_um3": {"400 to 700 nm": 24, "700 to 1350 nm": 5.4}, "mean_interband_ε2_from_800_to_2500_nm": 19}, "ground_state": {"method": "r²SCAN", "program": "dft", "energy_above_hull_meV_per_atom": 16, "magnetic_order": "none"}, "notes_on_the_results": {"notes": ["The free electrons' plasma energy is 6.60 eV (5.9 across c and 7.7 along c). The plasmon is given for light polarised along c, where the crystal conducts best. That polarisation's ε₁ first rises through zero at 7.97 eV, but with an ε₂ of 3.6 that is too damped to count as a plasmon. With such a loss a zero counts only if its width is under a fifth of its energy, and this one's width is 7.44 eV. The lowest zero that is sharp, or has little loss, is the plasmon at 11.80 eV.", "For light polarised along c, the ε₂ of the transitions between bands is already over 1 at 0.3 eV, the lowest energy that is looked at, so no onset is given. A clear window, in which it stays under 1 just above the plasmon, is looked for only where the plasmon lies under 5 eV.", "At 633 nm, by axis, ε is −4.7 + 13i across c and −11 + 9.7i along c. Depending on the polarisation, it reflects 55% across c and 70% along c, a contrast of 14 points by the unrounded values.", "The absorption of a small sphere of it in water has no strong, clear peak between 0.5 and 5 eV, but rises to 66 μm² per μm³ by 5 eV. The sphere's plasmon needs ε₁ near −3.5 and a small ε₂.", "From 3.15 eV to 4.88 eV, ε₁ is negative for one polarisation and positive for another, and that is the widest of several such stretches. But to count as hyperbolic it has to be larger in size than ε₂ in both, and no such range is 0.05 eV wide. Within that stretch it comes nearest at 4.61 eV, where ε is 1.6 + 8.1i across c and −1.5 + 7.5i along c."]}, "run_times": {"this_property": ["r²SCAN single point with independent-particle optics (6 atoms, 726 k-points, 363-point k-mesh for the optics, 88 bands, k·p interpolation between the k-points): 54 s on 4 vCPUs (AMD EPYC)."]}}